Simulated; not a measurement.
{"formula": "RbPbCuF6", "space_group": "Imma", "property": "electric field gradients and quadrupole couplings", "method": {"name": "r²SCAN+U (U = 3 eV on Cu)", "program": "dft", "known_error": "In our tests on 74 crystals, none a known magnet or with a U, 83 quadrupole couplings lay typically 10% from the measured ones, but small ones can be far off, and in four salts with nearly degenerate d orbitals Fe's Mössbauer splittings were mostly 1.6 to 3 times too large."}, "notes": ["The gradients are for atoms at rest. Vzz is the tensor's principal value of largest size. A coupling is the size of eQVzz/h, for the isotope's tabulated quadrupole moment Q (Stone, IAEA, INDC(NDS)-0833, 2021). A site's number counts its element's sites in the structure's order.", "Spin–orbit coupling is left out, which can move the gradients at and beside Pb. In our tests it moved some heavy elements' by next to nothing, and Bi's in Bi₂Se₃ by over half.", "We haven't compared a gradient at Pb with measurement, so the known error doesn't cover it.", "The gradients are those of the magnetic state, whose order, uneven filling of the orbitals or slight distortion can give a site a gradient or an asymmetry that the structure's symmetry forbids. Where it makes a site's atoms differ, the largest is given. An NQR line leaves out the hyperfine field of that order, which would split it.", "The remaining notes are on the crystal's structure and ground state.", "In our tests on five chlorides and bromides, the gap in r²SCAN with a U was up to 1.5 eV too narrow. We have tested no fluoride, whose gap may be several eV too narrow.", "r²SCAN+U can choose the wrong magnetic order, or give one to a crystal that really has none.", "Where Cu is beyond divalent, the gap and the moments can be false: r²SCAN with a U gave both to LaCuO₃, whose films are paramagnetic metals (Wang et al., arXiv:2504.07369, 2025)."], "caution": "Some of these results are doubtful; see the notes after them.", "values": {"sites": {"Rb": {"Vzz_1e21_V_per_m2": 3.71, "asymmetry": 0.98, "isotope": "87Rb", "quadrupole_coupling_size_MHz": 12.0, "highest_NQR_line_MHz": 6.89}, "Pb": {"Vzz_1e21_V_per_m2": -18.1, "asymmetry": 0.99}, "Cu": {"Vzz_1e21_V_per_m2": 10.2, "asymmetry": 0.01, "Vzz_axis": "towards a neighbouring F", "isotope": "63Cu", "quadrupole_coupling_size_MHz": 54.1, "highest_NQR_line_MHz": 27.0}, "F1": {"Vzz_1e21_V_per_m2": 15.8, "asymmetry": 0.23}, "F2": {"Vzz_1e21_V_per_m2": 2.75, "asymmetry": 0.82}, "F3": {"Vzz_1e21_V_per_m2": 12.8, "asymmetry": 0.26}}}, "structure": {"cell": {"a": 7.363, "b": 8.019, "c": 10.103}, "sites": [["Rb", "4e", 0, 0.25, 0.5919], ["Pb", "4a", 0, 0, 0], ["Cu", "4c", 0.25, 0.25, 0.25], ["F", "4e", 0, 0.25, 0.1979], ["F", "4e", 0, 0.25, 0.8708], ["F", "16j", 0.2137, 0.085, 0.3792]], "relaxed_in": "r²SCAN+U (U = 3 eV on Cu)", "starting_structure": "a calculated one from the Alexandria database"}, "ground_state": {"method": "r²SCAN+U", "program": "dft", "energy_above_hull_meV_per_atom": 98, "magnetic_order": "antiferromagnetic"}, "notes_on_the_results": {"notes": ["Among the atoms of Cu, Vzz lies along 2 different directions.", "By Löwdin's projections, Cu's d orbitals hold 8.78 electrons, and dxy + dx²−y² − (dxz + dyz)/2 − dz² is +0.12, with z along the axis of Vzz. These counts move charge from anions to cations, so they compare only between sites with like neighbours, and to about 0.03 electron. A positive imbalance makes Vzz more positive, but uneven p orbitals, which aren't counted, often outweigh it.", "Where the asymmetry is near 1, Vzz's sign and axis say little.", "The remaining notes are on the crystal's structure and ground state.", "Against the structure on which the magnetic orders were first compared, the lowest one's relaxation strains the crystal by up to 1.8% and shifts atoms by up to 0.07 Å.", "The electrons with a U may settle in several states, and this is the lowest that a search found in this cell."]}, "run_times": {"this_property": ["r²SCAN+U single point with electric field gradients (18 atoms, 128 k-points, spin-polarised): 41 s on 16 vCPUs (Intel Xeon).", "r²SCAN+U single point (18 atoms, 128 k-points, spin-polarised): 45 s on 16 vCPUs (Intel Xeon).", "Together these used 23 vCPU-minutes."]}}